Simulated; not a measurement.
{"formula": "SrLa3Mn4O12", "space_group": "Im-3m", "property": "magnetocrystalline anisotropy and orbital moments", "method": {"name": "r²SCAN with spin–orbit coupling, by second variation with a local stand-in for r²SCAN's exchange–correlation kernel in the spins' response", "program": "dft", "known_error": "On 20 ferromagnetic metals in our tests, given their measured structures and orders, it had the measured easy direction for 15 and the anisotropy constant within a factor of two for 10, but another order can reverse its sign."}, "notes": ["The finest k-mesh has 216 points, with 133 empty bands and a smearing of 0.1 eV.", "By its cubic symmetry the crystal has no anisotropy of second order.", "The remaining notes are on the crystal's structure and ground state.", "r²SCAN+U can choose the wrong magnetic order, or give one to a crystal that really has none."], "caution": "The crystal's structure or ground state is in some doubt; see the notes after the results.", "structure": {"cell": {"a": 7.768}, "sites": [["Sr", "2a", 0, 0, 0], ["La", "6b", 0, 0.5, 0.5], ["Mn", "8c", 0.25, 0.25, 0.25], ["O", "24h", 0, 0.2537, 0.2537]], "relaxed_in": "r²SCAN+U (U = 1.7 eV on Mn)", "starting_structure": "a calculated one from the Alexandria database"}, "values": {"anisotropy_constant_MJ_per_m3": null}, "ground_state": {"method": "r²SCAN+U", "program": "dft", "energy_above_hull_meV_per_atom": 16, "magnetic_order": "ferromagnetic"}, "notes_on_the_results": {"notes": ["None of the figures below is given as a value, since it is an oxide or a halide that comes out as a metal, which is often false and then spoils the anisotropy.", "Spin–orbit coupling is added to the collinear state by second variation. In r²SCAN the spin moments within atomic spheres are Mn 3.17, O 0.03 μB. This calculation leaves out the U, so its moments and gap differ from the ground state's. The net spin moment gives μ₀M = 0.75 T.", "Orbital moments within atomic spheres, in second variation, with the spins along a, and positive where parallel to the atom's spin: Mn −0.012 μB.", "The remaining notes are on the crystal's structure and ground state.", "The crystal lies 16 meV per atom above another structure of this formula, one from the Materials Project in space group R-3c.", "The Mn ions lie on a symmetry axis and, by a rough count from the net moment, may have their d level partly filled, and no run started from a Jahn–Teller distortion that alternates from ion to ion. So r²SCAN+U could have missed a gap that needs such a distortion, or an order of the orbitals or charges.", "The crystal comes out as a metal with its U, which suits insulators: a U favours moments, and an order of charges or orbitals that would open a gap can be missed."]}, "run_times": {"this_property": ["r²SCAN single point with force-theorem magnetic anisotropy (20 atoms, 6×6×6 k-mesh, spin-polarised): 32 s on 16 vCPUs (AMD EPYC)."]}}